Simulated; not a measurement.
{"formula": "BaY2Se3", "space_group": "P-3m1", "property": "relaxed structure and formation energy", "method": {"name": "r²SCAN+rVV10", "program": "dft", "known_error": "On compounds with a large volume per atom in our tests, it missed measured formation enthalpies by 0.06 eV per atom and volumes by 1.7% on average. Its competing phases and elements may have used any of our builds. Put on one zero, their energies agreed within 0.13 meV per atom in nine of ten, but about one magnetic run in fifty ended in another state."}, "notes": ["A learned potential took the relaxation's first steps, and DFT finished it. No distortion of lower symmetry was looked for, except any that an order of spins or orbitals brings, so the crystal may be unstable against one.", "The hull is built from a list of measured and predicted phases of these elements, in the same method. Most of those were relaxed by a learned potential and then loosely by DFT, which in a few left the potential's cell as it was.", "In our tests the cohesive energies of 22 transition metals missed by 0.4 eV per atom on average, and a compound carries its elements' errors in proportion.", "The states at the Fermi level are averaged over about 0.1 eV.", "A label such as Se1 counts that element's sites, in the structure's order.", "The formation energy is relative to bcc Ba, hcp Y (ferromagnetic in r²SCAN+rVV10, unlike the real metal; the moments lower that metal by about 40 meV per Y atom) and trigonal Se.", "Our list of phases has no other structure of this formula, so none was compared."], "values": {"formation_energy_eV_per_atom": -2.149, "energy_above_hull_meV_per_atom": 10, "cohesive_energy_eV_per_atom": 5.32, "band_gap_eV": 0.0, "states_at_fermi_level_per_eV_per_atom": 0.39, "unenhanced_sommerfeld_coefficient_mJ_per_K2_per_mol_of_atoms": 0.92, "density_g_per_cm3": 5.69, "volume_Å3_per_atom": 26.86, "magnetic_order": "none", "dimensions_of_bonding": 3, "is_polar": false, "nearest_neighbours_Å": {"Y–Se": 2.89, "Ba–Se": 3.22}, "neighbours": {"Ba": "6 Se at 3.22 Å [BaSe₆ octahedron, angles 81 to 99°]", "Y": "6 Se (3 at 2.89 and 3 at 2.90 Å) [YSe₆ octahedron]", "Se1": "6 Y at 2.89 Å", "Se2": "3 Y at 2.90 Å and 3 Ba at 3.22 Å"}, "lowest_mixture_of_other_formulas": [{"formula": "YSe", "space_group": "Fm-3m", "share_of_atoms": 0.667, "formation_energy_eV_per_atom": -2.041, "structure_is_from": "the Materials Project"}, {"formula": "BaSe", "space_group": "Fm-3m", "share_of_atoms": 0.333, "formation_energy_eV_per_atom": -2.395, "structure_is_from": "the Materials Project"}], "energy_above_that_mixture_meV_per_atom": 10}, "structure": {"cell": {"a": 4.183, "c": 10.638}, "sites": [["Ba", "1a", 0, 0, 0], ["Y", "2d", "1/3", "2/3", 0.3501], ["Se", "1b", 0, 0, 0.5], ["Se", "2d", "1/3", "2/3", 0.8002]], "relaxed_in": "r²SCAN+rVV10", "before_relaxation": {"source": "a calculated one from the Open Quantum Materials Database", "space_group": "P-3m1", "cell": {"a": 4.221, "c": 10.661}, "sites": [["Ba", "1a", 0, 0, 0], ["Y", "2d", "1/3", "2/3", 0.3501], ["Se", "1b", 0, 0, 0.5], ["Se", "2d", "1/3", "2/3", 0.8]]}}, "notes_on_the_results": {"notes": ["Through its 6 Se, Ba shares edges with 6 Ba and 6 Y, and corners with 6 Y. Through its 6 Se, Y shares edges with 3 Ba and 9 Y, and corners with 3 Ba and 3 Y (Y–Se–Y 180°).", "The relaxed crystal is itself among the listed phases, one from OQMD.", "No lower state came from starting with parallel or opposed spins."]}, "run_times": {"relaxation_and_ground_state": ["The learned potential PET-MAD, first guess at the structure, which DFT may not use (6 atoms): 13 s on 4 vCPUs (AMD EPYC).", "r²SCAN+rVV10 single point, 12 runs: from 5 s (6 atoms, 243 k-points, light settings) to 31 s (12 atoms, 144 k-points, spin-polarised, light settings) on 4 vCPUs, summing to 2.6 min.", "r²SCAN+rVV10 relaxation, 2 runs (6 atoms, 4 steps): 10 s (576 k-points) and 20 s (243 k-points) on 4 vCPUs.", "r²SCAN+rVV10 single point with band energies (6 atoms, 400 k-points, bands at 192 k-points): 11 s on 4 vCPUs (AMD EPYC 9R45).", "Together these used 14 vCPU-minutes."]}}